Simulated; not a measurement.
{"property": "adsorption energy", "adsorbate": "SiMe3(NEt2)", "adsorbate_name": "(diethylamino)trimethylsilane", "adsorbate_formula": "C7H19NSi", "surface": "bare W(110)", "series": ["Adsorption of trimethylsilyl compounds, Me3SiX, on bare W(110), changing the group X", "Adsorption of SiMe3(NEt2) on the close-packed faces of bare metals, changing the metal", "Adsorption of SiMe3(NEt2) on the metals, nitrides and oxides that meet in selective deposition, changing the surface"], "definition": "The energy of the slab with one adsorbate, less those of the relaxed clean slab and the free adsorbate, so that a negative one means binding. It has no zero-point, thermal or spin–orbit term.", "method": "Plane-wave PAW DFT, with a dipole correction and Gaussian smearing of 0.2 eV, extrapolated to none. r²SCAN+rVV10 relaxed the slabs at a cutoff of 570 eV with a Γ-centred 3×3 mesh. rev-vdW-DF2 and vdW-DF2 each relaxed the lowest structure and its references again, with no search of its own (so a looser form may be lower in it) and with the slab scaled to its own lattice, at 510 eV (570 for vdW-DF2). The free adsorbate is in a box, at Γ with 0.01 eV of smearing, relaxed from a conformer that the learned potential OrbMol chose. The DFT code's cutoffs are the middle of a smooth edge, and its single points have its search for lower electronic states. The slab's runs have no spin.", "slab": "The slab was cut from the bulk crystal, with 4 atomic layers. The lowest 2 are held at the bulk's places. Its cell has 64 W, and one adsorbate on one side, which is 0.88 per nm².", "search": "The learned potential PET-MAD with D3 and another learned potential proposed poses from 240 starts and 48 further moves. DFT took a few steps in 10 trials, and went on to relax 4. The search was for the whole molecule, and didn't look for its reactions, whose products may lie much lower. Starts were put in contact, so a barrier may lie between the gas and a structure here.", "known_errors": "Against 16 measured energies of NH₃ and small organic molecules on Cu, Ag, Au and Pt, r²SCAN+rVV10 failed our check. It missed them by 0.22 eV on average (31% of their mean), always binding too strongly, and changes between like cases by 0.22 eV (42%). The other methods' errors in the energies were 11% in rev-vdW-DF2, 34% in vdW-DF2 and 55% in RPBE (4 cases). None of those adsorbates had Si. Against the RPA on its own structures, on Cu, Ru, Mo and TiN, r²SCAN+rVV10 bound molecules more strongly by 0.42 eV on average (44%, in 38 cases), and atoms and radicals by 0.45 eV (12%, in 17). rev-vdW-DF2 did so by 21% and 13%. In 70 random cases, two searches that were at least as thorough as this one differed by over 0.05 eV in five (by up to 1.2 eV, or about 50%), and in a sixth only one of them found a minimum with the molecule whole. So a lower structure is missed in a few per cent or more. In 25 cases, 1.3 to 2 times the area moved the energy by 0.02 eV on average (1%), and 0.19 at most. On ten metallic faces two more held layers moved CO's and O's energies by 0.06 eV on average (2%), and by 0.13 at most.", "adsorption_energy_eV": {"r²SCAN+rVV10": -1.18, "rev-vdW-DF2": -0.93, "vdW-DF2": -0.57}, "agreement": "The 3 functionals agree on the sign. They span 0.61 eV, or 52% of r²SCAN+rVV10's value.", "log10_of_the_desorption_rate_per_s": {"about": "Only an estimate, which takes the binding energy for the barrier. Its prefactor of 1e16 per second is assumed, and could be off by two or three powers of ten. Each 0.1 eV of error in the energy is about another, and r²SCAN+rVV10 mostly binds too strongly, so the true rate is probably higher, and may lie outside the range. A reaction may come first.", "150 °C": {"r²SCAN+rVV10": 2, "range_over_the_functionals": [2, 9]}, "300 °C": {"r²SCAN+rVV10": 6, "range_over_the_functionals": [6, 11]}}, "in_r²SCAN+rVV10": {"geometry": {"about": "A bond here is a distance within 0.4 Å of the sum of two covalent radii, or 0.3 Å with H.", "binding": "Its N is bonded to 1 W of the surface; 1 of its H is bonded to 1 W of the surface.", "bonds_to_the_surface": {"adsorbate N (which had bonds to 2 C and 1 Si) to surface W": {"ang": [2.58], "bond_index_ICOBI": [0.26]}, "adsorbate H (which had bonds to 1 C) to surface W": {"ang": [2.2], "bond_index_ICOBI": [0.06]}}, "height_of_its_lowest_N_over_the_outermost_W_ang": 2.65, "its_most_changed_bonds_free_and_adsorbed_ang": {"Si–N": [[1.728, 1.825]], "C–N": [[1.454, 1.493], [1.457, 1.493]], "C–H": [[1.096, 1.123], [1.098, 1.113], [1.092, 1.102], [1.091, 1.101]]}, "angles_free_and_adsorbed_deg": {"at its bonded N": [[114.7, 119.6, 123.7], [107.6, 111.8, 112.1]]}, "largest_move_in_the_slab_but_for_H_ang": {"W": 0.11}, "shortest_distance_to_its_periodic_images_ang": 4.37}, "parts_of_the_energy_eV": {"straining_the_slab": 0.11, "straining_the_adsorbate": 0.54, "between_its_periodic_images_without_the_slab": -0.01, "joining_the_two_in_those_shapes": -1.82}, "rVV10's_term_within_the_whole_eV": -0.9, "bader_charges_e": {"net_on_the_adsorbate's_atoms": -0.1, "at_its_closest_bonds_before_and_after": {"adsorbate N (which had bonds to 2 C and 1 Si)": [-1.53, -1.43], "adsorbate H (which had bonds to 1 C)": [-0.02, -0.05], "surface W": [-0.06, 0.15]}}, "dipole_of_the_free_adsorbate_debye": 0.35, "work_function_clean_and_covered_eV": [4.99, 3.43], "d_band_centre_of_the_clean_site_from_the_fermi_level_eV": {"W": 0.0}, "other_relaxed_structures": [{"binding": "Its N is bonded to 1 W of the surface.", "closest_bonds": ["adsorbate N (which had bonds to 2 C and 1 Si) to surface W, 2.58 Å"], "energy_from_the_same_zero_eV": -1.12}, {"binding": "2 of its H are each bonded to 1 W of the surface; its N is bonded to 1 W of the surface.", "closest_bonds": ["adsorbate H (which had bonds to 1 C) to surface W, 2.20 Å", "adsorbate H (which had bonds to 1 C) to surface W, 2.22 Å"], "energy_from_the_same_zero_eV": -1.12}], "structure": {"about": "In Å, from the slab's nearest atom, with z along the outward normal.", "cell_ang": [[10.951, 0.0, 0.0], [-3.65, 10.325, 0.0], [0.0, 0.0, 28.0]], "adsorbate": ["Si 1.86 -3.08 3.68", "C 1.36 -3.02 5.49", "H 0.32 -3.32 5.67", "H 1.51 -2.05 5.94", "H 1.99 -3.74 6.03", "C 2.14 -4.88 3.25", "H 1.88 -5.54 4.09", "H 1.54 -5.24 2.40", "H 3.19 -5.05 3.00", "C 3.45 -2.12 3.53", "H 3.99 -2.29 2.59", "H 4.11 -2.47 4.33", "H 3.34 -1.04 3.64", "C -0.99 -4.30 3.20", "C -0.81 -2.81 3.03", "N 0.56 -2.33 2.65", "C 0.56 -0.84 2.76", "C 0.35 -0.16 4.11", "H -0.50 -4.69 4.09", "H -2.06 -4.52 3.27", "H -0.59 -4.87 2.34", "H -1.52 -2.41 2.27", "H -1.11 -2.32 3.96", "H 1.49 -0.47 2.33", "H -0.30 -0.49 2.12", "H -0.54 -0.50 4.64", "H 1.22 -0.29 4.76", "H 0.24 0.91 3.92"], "nearest_atoms_of_the_slab": ["W 0.00 0.00 0.00", "W -1.84 -2.60 -0.03", "W -0.91 -5.19 -0.01", "W 1.84 -5.18 0.01", "W 0.92 -2.61 0.11", "W 3.66 -2.58 -0.01", "W 2.77 0.01 -0.03", "W -2.74 -0.01 0.00", "W 4.58 -5.17 -0.01", "W 6.39 -2.59 -0.01", "W 2.75 -7.76 -0.01", "W -3.65 -5.18 0.00", "W 5.49 -0.01 0.00", "W 0.01 -7.76 0.00", "W 1.84 2.58 0.00"]}}, "as_the_other_functionals_relaxed_it": {"rev-vdW-DF2": {"lattice_longer_by_percent": 0.3, "binding": "1 of its H is bonded to 1 W of the surface; its N is bonded to 1 W of the surface.", "bond_from_its_H_to_W_ang": 2.2}, "vdW-DF2": {"lattice_longer_by_percent": 2.7, "binding": "No atom of it is within bonding distance of the surface, and it has no ordinary hydrogen bond.", "distance_from_its_H_to_W_ang": 2.69}}, "orbital_levels_from_the_vacuum_eV": {"about": "An empty level within 1.2 eV of the vacuum is left out.", "r²SCAN+rVV10": {"free_adsorbate": {"highest_filled": -4.85}}}, "runs_below": "They are those on the slab with its adsorbate, and any that ran out of memory. The references' had like inputs, and are left out with their warnings. The first steps were stopped after six on purpose, which the DFT code can call a failure.", "run_times": ["relaxations with a learned potential, and not DFT (92 atoms): 35 s on one shared H100.", "search for poses with the learned potential PET-MAD-S 1.6.0 and D3 (92 atoms): 1,242 s on 16 vCPUs (AMD EPYC).", "r²SCAN+rVV10 first steps from several poses in the DFT code, 3 runs (92 atoms): 1,405 to 2,772 s each on 8 vCPUs (AMD EPYC).", "r²SCAN+rVV10 relaxation, 4 runs (92 atoms): 981 to 1,945 s each on 8 vCPUs (AMD EPYC).", "run in the DFT code that needed more memory, 2 runs: 329 to 657 s each on 8 vCPUs (AMD EPYC).", "r²SCAN+rVV10 single point (92 atoms): 547 s on 16 vCPUs (AMD EPYC).", "r²SCAN+rVV10 single point, 2 runs (92 atoms): 414 to 453 s each on 8 vCPUs (AMD EPYC).", "rev-vdW-DF2 relaxation (92 atoms): 866 s on 8 vCPUs (AMD EPYC).", "rev-vdW-DF2 single point (92 atoms): 124 s on 8 vCPUs (AMD EPYC).", "vdW-DF2 relaxation (92 atoms): 1,008 s on 8 vCPUs (AMD EPYC).", "vdW-DF2 single point (92 atoms): 103 s on 16 vCPUs (AMD EPYC)."]}